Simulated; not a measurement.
{"material": "amorphous Si at 2.285 g/cm³", "nominal_atomic_percent": {"Si": 100.0}, "how_its_cells_were_made": "Learned potentials (NEPs) cooled 6 melts of about 100 atoms (starting temperature 1800 to 2000 K) at 1.6 to 100 K/ps, at the stated density. Of several coolings of each, the amorphous one of lowest energy was annealed by the learned potential PET-MAD. The amorphous ones were 6 from NEP89. VASP, in r²SCAN+rVV10 without spin, then relaxed each glass's atoms at 0 K. Springs hindered gas molecules from forming while it was hot. The density is an input. So fast a quench leaves far more dangling bonds than a real film has, and the composition may really crystallise or unmix.", "cell": "Number 3 of 6. One cell's values scatter about the glass's.", "atoms_in_the_cell": {"Si": 100}, "structure": {"method": "A learned potential's quench, last relaxed in r²SCAN+rVV10 by our DFT code.", "cubic_cell_side_angstrom": 12.685, "positions_angstrom": {"Si": [[2.77, 9.83, 1.06], [8.86, 1.94, 6.35], [1.05, 9.74, 8.37], [6.22, 9.27, 5.89], [1.04, 11.14, 10.22], [11.13, 7.76, 10.05], [10.44, 3.48, 10.38], [12.21, 1.52, 0.13], [2.18, 11.03, 6.75], [5.65, 5.52, 10.27], [7.82, 11.53, 3.11], [10.17, 0.66, 0.91], [12.26, 1.91, 10.49], [3.9, 6.32, 11.73], [8.89, 5.43, 0.25], [7.48, 0.31, 7.51], [2.98, 1.69, 7.72], [3.8, 3.35, 6.2], [8.36, 2.15, 10.84], [3.39, 11.71, 10.19], [7.83, 8.62, 11.3], [7.71, 9.42, 4.09], [4.41, 9.56, 10.14], [1.04, 7.93, 4.3], [5.74, 11.71, 6.35], [5.43, 0.82, 0.7], [3.42, 2.63, 3.99], [9.66, 5.97, 9.5], [5.38, 12.0, 3.96], [0.64, 5.69, 5.24], [9.31, 1.87, 2.77], [4.28, 8.05, 5.23], [2.7, 8.26, 8.99], [1.3, 1.67, 4.3], [2.18, 7.92, 2.21], [12.34, 3.44, 4.79], [6.07, 6.16, 2.41], [3.23, 11.07, 3.18], [1.19, 4.79, 1.46], [12.61, 6.61, 11.48], [1.72, 2.57, 9.63], [6.52, 9.38, 0.4], [7.03, 4.3, 1.17], [11.25, 9.89, 0.54], [3.09, 4.56, 2.75], [9.78, 6.53, 5.68], [3.46, 7.02, 7.18], [8.73, 0.05, 11.88], [8.49, 6.0, 7.51], [1.96, 6.41, 10.3], [9.27, 5.44, 3.72], [5.81, 4.58, 6.3], [0.48, 6.93, 1.03], [1.27, 12.44, 2.95], [7.64, 3.71, 7.32], [2.6, 9.6, 4.94], [4.36, 8.69, 12.34], [5.41, 6.18, 7.99], [6.78, 9.44, 9.38], [11.31, 8.0, 1.88], [9.26, 6.97, 1.92], [11.15, 2.73, 6.78], [10.03, 10.09, 6.99], [12.0, 3.56, 1.18], [10.85, 11.94, 5.68], [3.96, 6.71, 3.17], [9.86, 11.48, 10.24], [3.43, 0.49, 12.16], [11.78, 6.49, 6.8], [1.25, 4.68, 8.81], [1.3, 0.08, 0.62], [7.15, 2.84, 3.03], [6.92, 2.17, 8.97], [3.93, 12.21, 7.9], [7.82, 6.26, 11.03], [10.72, 3.66, 3.14], [6.96, 4.88, 4.19], [11.74, 8.62, 7.93], [9.07, 0.4, 4.54], [11.97, 0.59, 7.26], [11.7, 8.98, 3.93], [5.29, 3.19, 10.37], [10.25, 11.37, 2.1], [11.04, 4.83, 12.17], [3.23, 4.44, 0.34], [10.05, 9.41, 11.29], [11.58, 4.58, 8.27], [0.79, 10.6, 12.55], [3.24, 2.7, 11.37], [8.38, 11.05, 8.5], [2.28, 5.08, 6.73], [5.22, 1.45, 3.01], [1.41, 0.56, 6.37], [7.05, 11.76, 0.74], [9.68, 8.76, 5.13], [11.88, 12.52, 9.53], [6.5, 2.7, 12.28], [6.96, 7.86, 7.67], [11.98, 11.29, 3.68], [7.29, 8.13, 2.22]]}}, "density": {"method": "It's an input.", "g_per_cm3": 2.29}, "pressure": {"method": "The static pressure at that density, in r²SCAN+rVV10 by our DFT code.", "known_error": "It was within 1.5 GPa of VASP's in 19 films. It depends on the quench, and isn't a prediction of a deposited film's stress.", "gpa": -0.9}, "thermal_conductivity": {"method": "Calculated by the harmonic theory of Allen and Feldman, in r²SCAN+rVV10 without spin, by our plane-wave PAW DFT code. That relaxed the cell's atoms again at its volume, to 0.003 eV/Å, and found its force constants by perturbation theory, at 500 eV and the k-point (¼, ¼, ¼). They were interpolated to 4×4×4 wavevectors. The long-ranged forces of the Born charges are left out in this cell, where the filled and empty levels at that k-point, which may be a defect's, lie within 0.5 eV, and the levels there are smeared by 0.05 eV. A mode's diffusivity sums its couplings to the others by the heat flux, and we gave that sum's delta function a Gaussian's standard deviation of 1.1 meV, which is four spacings of the lower half of the modes. The modes have Bose–Einstein statistics, and the structure is frozen at every temperature. Anharmonicity, the long free paths of sound waves, any electrons' heat and a film's interfaces are left out.", "known_error": "It failed its check, and can read far too low. For 17 films of silicon nitride, silicon and carbon at room temperature, it gave a median 0.7 of the measured value, and 0.4 to 1.0 for eight in ten. It told them apart no better than one constant does. Hydrogenated silicon came out at a third of the measured value, and a bulk diamond-like carbon at under a tenth. Three carbon films read 0.8 to 1.5 at room temperature, and 0.4 to 0.9 at 100 K.", "cautions": ["Some of these results are doubtful; see the notes after them."], "at_300_k_w_per_m_k": 0.898, "along_x_y_and_z_at_300_k_w_per_m_k": [0.882, 0.914, 0.897], "by_temperature_w_per_m_k": {"100 K": 0.542, "150 K": 0.714, "200 K": 0.809, "250 K": 0.864, "300 K": 0.898, "400 K": 0.935, "500 K": 0.953, "600 K": 0.963}, "notes_on_the_results": {"cautions": ["In this cell, halving or doubling the Gaussian changes the value at 300 K by 19%.", "In this cell, halving or doubling the Gaussian changes the value at 100 K by 25%."]}}, "run_times": ["r²SCAN+rVV10 relaxation, perturbation theory and Allen–Feldman sums in our DFT code (100 atoms): 1,393 s on 16 vCPUs (AMD EPYC)."]}